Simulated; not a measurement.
{"formula": "C2H8BrN", "space_group": "C2/c", "property": "spin–orbit splittings at the band edges", "method": {"name": "r²SCAN with spin–orbit coupling", "program": "dft", "known_error": "In our tests on 11 semiconductors with no atom heavier than tellurium, r²SCAN's split-off energies were typically 5% under the measured ones (in Carrier and Wei, arXiv:cond-mat/0403409), while its gaps are usually too narrow, and its spin splittings have had only one test against measurement (Sakano et al., arXiv:1205.3005)."}, "notes": ["The bands, and so the gap, were made self-consistent with spin–orbit coupling, with no atom moved.", "The crystal has an inversion, which with time reversal keeps every level twofold, so no band's spins are split.", "Coordinates of k are in the reciprocal axes of the conventional cell.", "The remaining notes are on the crystal's structure and ground state.", "In a crystal of molecules, the gap in r²SCAN+rVV10 was typically 35 to 45% narrower than by G₀W₀ in our tests."], "values": {"r²SCAN_gap_without_the_coupling_eV": 5.39, "r²SCAN_gap_with_the_coupling_eV": 5.32, "valence_top_at": "zone-boundary point k = (1, 0, 0)", "conduction_bottom_at": "Γ", "valence_spin_splitting_meV": 0, "valence_spin_splitting_coefficient_α_eV_Å": 0, "conduction_spin_splitting_meV": 0, "conduction_spin_splitting_coefficient_α_eV_Å": 0}, "structure": {"cell": {"a": 13.714, "b": 5.362, "c": 13.204, "beta": 93.2}, "sites": [["C", "8f", 0.0669, 0.1734, 0.1373], ["C", "8f", 0.1354, 0.2131, 0.5675], ["H", "8f", -0.0049, 0.0877, 0.1401], ["H", "8f", 0.0632, 0.2978, 0.5661], ["H", "8f", 0.0745, 0.2609, 0.0638], ["H", "8f", 0.0783, 0.3094, 0.1981], ["H", "8f", 0.1465, 0.1195, 0.4959], ["H", "8f", 0.136, 0.1151, 0.719], ["H", "8f", 0.1916, 0.3538, 0.5826], ["H", "8f", 0.2115, 0.0532, 0.1515], ["N", "8f", 0.1419, 0.0249, 0.6498], ["Br", "8f", 0.1333, 0.3396, 0.8615]], "relaxed_in": "r²SCAN+rVV10", "starting_structure": "a measured one from the Crystallography Open Database"}, "ground_state": {"method": "r²SCAN+rVV10", "program": "dft", "energy_above_hull_meV_per_atom": 85, "magnetic_order": "none"}, "notes_on_the_results": {"notes": ["Without the coupling, neither edge is a threefold level that lies clear of the other bands, so no split-off energy is given.", "The remaining notes are on the crystal's structure and ground state.", "Another structure of this formula, one from the Materials Project in space group P2_1/m, made of separate Br and C₂H₈N groups whose atoms are bonded differently, lies 38 meV per atom below the crystal."]}, "run_times": {"this_property": ["r²SCAN single point, 2 runs (48 atoms): 5 s (24 k-points) and 11 s (80 k-points) on 16 vCPUs (Intel Xeon).", "r²SCAN single point with band energies, 2 runs (48 atoms, 24 k-points): 10 s (bands at 29 k-points) and 12 s (bands at 52 k-points) on 16 vCPUs (Intel Xeon).", "r²SCAN+SOC single point with band energies (48 atoms, 24 k-points, with a search for the band edges over many further k-points): 37 s on 16 vCPUs (Intel Xeon).", "Together these used 20 vCPU-minutes."]}}